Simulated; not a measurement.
{"material": "Cr on AlGaAs₂(110)", "family": "semiconductors under one contact", "design": {"semiconductor": "AlGaAs2", "face": "(110)", "contact": "Cr"}, "name": "Cr on AlGaAs₂(110)", "semiconductor": "AlGaAs2", "semiconductor_face": "(110)", "contact": "Cr", "contact_structure": "bcc", "contact_space_group": "Im-3m", "spin": "none, so any magnetic order is left out", "terminating_element": null, "segregated_element": null, "method": "Periodic cells of alternating semiconductor and contact, each with two interfaces and its own orientation of the contact, which takes the strain. The learned potential PET-MAD chose each cell's endings and arrangement. Our DFT code then relaxed all but the semiconductor's middle in r²SCAN (PAW, 480 eV). A barrier joins r²SCAN's Fermi level to the bulk's HSE06 band edges through the electrostatic potential in that middle, with spin–orbit coupling in the valence edge. It and the interface energy are means of the cell's two interfaces. The interface energy is against the bulk semiconductor and the strained contact, whose strain energy is the learned potential's, at the chemical potentials given, which are in the middle of any range that is left free, and against the pure element for any added atoms. That with no reservoir has each cell at the potentials that favour it least, of those that the two crystals allow with the difference between the two mixed elements held as given. A relaxation has settled once its forces are under 0.12 eV/Å and the next step promises under 0.03 eV, or once they are under 0.35 eV/Å and two steps have gained under 0.03 eV.", "check_against_measurements": {"summary": "The calculated electron barriers were compared with 84 published values, for cleanly laid metals and a few silicides on 16 semiconductors, and their difference between two semiconductors under one contact was 0.42 eV off (root mean square), or 0.38 eV without two partly finished cases. Diamond, SiC, GaN and ZnO were then set aside, as their barriers had been 0.6 to 1.2 eV off in separate checks of changing the contact, and on the other eleven it was 0.30 eV off, against 0.58 eV for predicting none, with barriers that were 0.16 eV too low on average, and nearly 0.4 eV on ZnS, ZnTe and CdTe. The difference between two contacts on one III–V crystal was worse than predicting none, and so was that between two nitrides or other such compounds on Si or Ge. On Ge, counting a later comparison, six of the seven contacts that were calculated under 0.35 eV measure 0.49 to 0.60. The ordered alloys, InAs, GaSb, AlSb, AlP, BP, BAs, BeTe, CdSe, the polar faces of CdS, compound contacts on any of these but Si and Ge, hole barriers, interface energies and the effect of changing the face are unchecked.", "properties": {"electron barrier": {"bar": "missed, with an error in a change of 0.42 eV, against a bar of 0.40 and 1.50 for predicting no change, once two partly finished cases are counted", "least_change_taken_as_resolved": "0.45 eV"}}, "failed": {"a barrier's change between two contacts on one III–V crystal": "an error in a change of 0.22 eV, against a bar of 0.40 and 0.17 for predicting no change", "a barrier's change between two nitrides or other such compounds on Si or Ge": "an error in a change of 0.36 eV, against a bar of 0.40 and 0.26 for predicting no change"}}, "notes": ["arsenic's chemical potential is against its layers as r²SCAN relaxed them, which lie much further apart than in grey arsenic", "every interface is clean and at 0 K; the search lets the outer 3 to 4 Å of each crystal mix, which for a reactive metal can take up most or all of the contact, as that may be only 11 Å thick", "the search is short and can miss the lowest arrangement, and the barriers have no image lowering or band bending", "the k-mesh is shifted to leave out the zone's centre, so states at a band's very edge aren't sampled; a negative barrier means that the Fermi level lies in the band, and its size is rough", "VASP supplied the band edges' small steps from the k-mesh to the true extrema, and the spin–orbit shift", "the two mixed elements' chemical potentials differ as the energies of formation of AlAs and GaAs do, or as nearly as the contact allows", "AlGaAs₂ is an ordered crystal, which stands for the alloy with equal parts", "a parent compound's calculated gap is 0.2 to 0.4 eV too narrow, so this crystal's is probably narrower than the real alloy's"], "electron_barrier_eV": 0.52, "hole_barrier_eV": 1.22, "hse06_band_gap_eV": 1.74, "interface_energy_J_per_m2": 1.67, "interface_energy_with_no_reservoir_J_per_m2": 1.8, "values_are": "means over the cells", "cells_without_a_result": 0, "barrier_standard_error_eV": 0.1, "barrier_standard_error_is": "from the 0.14 eV by which such a contact's cells usually scatter", "chemical_potentials_against_the_elements_eV": {"Al": -0.79, "Ga": -0.45, "As": -0.45, "Cr": 0.0}, "cells": [{"contact_face": "(110)", "contact_strains_percent": [0.3, 0.1], "area_angstrom2": 45.5, "formula": "Al14As30Cr54Ga18", "electron_barrier_eV": 0.48, "hole_barrier_eV": 1.26, "interface_energy_J_per_m2": 1.62, "k_mesh": [4, 4, 1], "largest_force_eV_per_angstrom": 0.078, "relaxation_settled": true, "thickest_mixed_layer_angstrom": 0.0, "contact_atoms": 54, "contact_atoms_over_3.6_angstrom_from_the_semiconductors": 32, "structure_from_the_learned_potential": {"lattice_angstrom": [[4.015, 5.667, 0.0], [-4.015, 5.667, 0.0], [-0.035, 0.007, 44.418]], "species": ["Cr", "Cr", "Cr", "Cr", "Cr", "Cr", "Cr", "Cr", "Cr", "Cr", "Cr", "Cr", "Cr", "Cr", "Cr", "Ga", "As", "As", "Ga", "Ga", "Al", "As", "Al", "As", "As", "As", "Ga", "Ga", "Al", "Al", "As", "As", "Ga", "As", "Ga", "As", "Al", "Al", "As", "As", "Ga", "As", "Ga", "As", "Al", "Al", "As", "As", "Ga", "As", "Ga", "As", "Al", "Al", "As", "As", "Ga", "As", "Ga", "As", "As", "As", "Al", "Al", "Ga", "Ga", "As", "As", "As", "Al", "As", "Al", "Ga", "Ga", "As", "As", "Ga", "Cr", "Cr", "Cr", "Cr", "Cr", "Cr", "Cr", "Cr", "Cr", "Cr", "Cr", "Cr", "Cr", "Cr", "Cr", "Cr", "Cr", "Cr", "Cr", "Cr", "Cr", "Cr", "Cr", "Cr", "Cr", "Cr", "Cr", "Cr", "Cr", "Cr", "Cr", "Cr", "Cr", "Cr", "Cr", "Cr", "Cr", "Cr", "Cr"], "cartesian_positions_angstrom": [[-0.791, 6.174, -18.205], [3.224, 6.204, -18.192], [-0.801, 3.344, -18.201], [-2.851, 4.76, -18.199], [-0.794, 8.974, -18.177], [1.242, 4.765, -18.178], [1.218, 1.93, -18.158], [1.227, 7.588, -18.147], [-2.717, 6.197, -16.257], [-0.852, 4.753, -16.281], [1.139, 6.167, -16.225], [1.294, 8.987, -16.221], [1.108, 3.362, -16.228], [-0.785, 7.63, -16.102], [-0.756, 1.91, -16.084], [3.214, 4.757, -16.034], [-2.659, 7.61, -14.301], [1.472, 7.526, -14.271], [-2.781, 4.824, -14.201], [0.407, 4.938, -14.177], [-2.033, 8.507, -12.072], [-0.002, 9.959, -12.086], [1.914, 8.446, -11.988], [-0.048, 4.204, -11.919], [-1.986, 7.097, -10.069], [2.022, 7.037, -10.02], [0.035, 11.328, -10.051], [-0.003, 5.678, -9.974], [-2.002, 8.501, -8.028], [2.003, 8.489, -8.02], [0.007, 9.907, -8.048], [-0.006, 4.224, -8.017], [4.015, 5.667, -6.022], [-2.007, 7.089, -6.022], [0.0, 5.667, -6.022], [2.007, 7.089, -6.022], [2.007, 2.833, -4.015], [2.007, 8.5, -4.015], [0.0, 9.911, -4.015], [0.0, 4.245, -4.015], [4.015, 5.667, -2.007], [-2.007, 7.089, -2.007], [0.0, 5.667, -2.007], [2.007, 7.089, -2.007], [-2.007, 8.5, 0.0], [2.007, 8.5, 0.0], [0.0, 9.911, 0.0], [0.0, 4.245, 0.0], [4.015, 5.667, 2.007], [-2.007, 7.089, 2.007], [0.0, 5.667, 2.007], [2.007, 7.089, 2.007], [-2.007, 8.5, 4.015], [2.007, 8.5, 4.015], [0.0, 9.911, 4.015], [0.0, 4.245, 4.015], [4.015, 5.667, 6.022], [-2.007, 7.089, 6.022], [0.0, 5.667, 6.022], [2.007, 7.089, 6.022], [-0.01, 9.891, 8.016], [0.003, 4.241, 8.049], [-2.017, 8.49, 8.02], [2.008, 8.501, 8.027], [-0.013, 11.346, 9.971], [0.025, 5.662, 10.052], [-2.003, 7.039, 10.021], [2.02, 7.098, 10.069], [-0.06, 9.865, 11.913], [-2.115, 8.448, 11.988], [-0.014, 4.294, 12.089], [1.97, 8.508, 12.074], [0.368, 10.632, 14.166], [1.224, 4.84, 14.199], [-2.555, 7.526, 14.27], [1.33, 7.613, 14.3], [-0.835, 4.762, 16.028], [-0.785, 7.582, 16.085], [-0.819, 1.964, 16.105], [1.07, 9.035, 16.227], [1.264, 3.326, 16.221], [-2.914, 6.172, 16.228], [3.131, 4.756, 16.275], [1.269, 6.207, 16.268], [1.194, 1.93, 18.15], [1.184, 7.605, 18.163], [-2.811, 4.772, 18.178], [-0.827, 3.316, 18.179], [1.132, 4.768, 18.2], [-0.834, 9.016, 18.209], [-0.824, 6.21, 18.193], [3.192, 6.183, 18.214], [-0.827, 7.597, 20.182], [3.186, 4.764, 20.202], [1.182, 6.18, 20.208], [-2.836, 6.178, 20.203], [-0.825, 1.932, 20.18], [1.178, 9.016, 20.204], [1.18, 3.349, 20.204], [-0.833, 4.763, 20.204], [-0.829, 9.015, 22.22], [3.187, 6.18, 22.221], [1.18, 7.598, 22.212], [1.179, 1.931, 22.211], [-0.829, 3.348, 22.203], [-2.837, 4.764, 22.211], [1.178, 4.764, 22.212], [-0.828, 6.18, 22.202], [3.182, 4.764, 24.216], [-0.828, 1.931, 24.241], [1.179, 9.016, 24.218], [1.177, 3.35, 24.219], [-0.829, 4.764, 24.221], [-2.833, 6.18, 24.215], [1.177, 6.179, 24.22], [-0.826, 7.598, 24.243]]}, "structure_relaxed_in_r2scan": {"lattice_angstrom": [[4.015, 5.667, 0.0], [-4.015, 5.667, 0.0], [0.004, -0.006, 44.311]], "species": ["Cr", "Cr", "Cr", "Cr", "Cr", "Cr", "Cr", "Cr", "Cr", "Cr", "Cr", "Cr", "Cr", "Cr", "Cr", "Ga", "As", "As", "Ga", "Ga", "Al", "As", "Al", "As", "As", "As", "Ga", "Ga", "Al", "Al", "As", "As", "Ga", "As", "Ga", "As", "Al", "Al", "As", "As", "Ga", "As", "Ga", "As", "Al", "Al", "As", "As", "Ga", "As", "Ga", "As", "Al", "Al", "As", "As", "Ga", "As", "Ga", "As", "As", "As", "Al", "Al", "Ga", "Ga", "As", "As", "As", "Al", "As", "Al", "Ga", "Ga", "As", "As", "Ga", "Cr", "Cr", "Cr", "Cr", "Cr", "Cr", "Cr", "Cr", "Cr", "Cr", "Cr", "Cr", "Cr", "Cr", "Cr", "Cr", "Cr", "Cr", "Cr", "Cr", "Cr", "Cr", "Cr", "Cr", "Cr", "Cr", "Cr", "Cr", "Cr", "Cr", "Cr", "Cr", "Cr", "Cr", "Cr", "Cr", "Cr", "Cr", "Cr"], "cartesian_positions_angstrom": [[-0.856, 6.194, -18.166], [3.157, 6.241, -18.151], [-0.861, 3.367, -18.157], [-2.926, 4.782, -18.156], [-0.854, 8.984, -18.144], [1.173, 4.784, -18.135], [1.154, 1.954, -18.147], [1.158, 7.609, -18.141], [-2.802, 6.231, -16.246], [-0.907, 4.769, -16.246], [1.077, 6.212, -16.209], [1.213, 8.997, -16.194], [1.067, 3.34, -16.188], [-0.851, 7.672, -16.075], [-0.841, 1.899, -16.06], [3.123, 4.772, -16.04], [-2.617, 7.597, -14.25], [1.423, 7.551, -14.234], [-2.979, 4.855, -14.225], [0.495, 4.877, -14.209], [-2.017, 8.491, -12.042], [0.012, 9.946, -12.049], [1.952, 8.455, -11.999], [-0.014, 4.209, -11.938], [-1.966, 7.09, -10.032], [2.038, 7.057, -10.009], [0.045, 11.344, -10.039], [0.022, 5.679, -9.994], [-1.99, 8.505, -8.029], [2.018, 8.499, -8.026], [0.018, 9.919, -8.036], [0.011, 4.24, -8.017], [4.015, 5.667, -6.022], [-2.007, 7.089, -6.022], [0.0, 5.667, -6.022], [2.007, 7.089, -6.022], [2.007, 2.833, -4.015], [2.007, 8.5, -4.015], [0.0, 9.911, -4.015], [0.0, 4.245, -4.015], [4.015, 5.667, -2.007], [-2.007, 7.089, -2.007], [0.0, 5.667, -2.007], [2.007, 7.089, -2.007], [-2.007, 8.5, 0.0], [2.007, 8.5, 0.0], [0.0, 9.911, 0.0], [0.0, 4.245, 0.0], [4.015, 5.667, 2.007], [-2.007, 7.089, 2.007], [0.0, 5.667, 2.007], [2.007, 7.089, 2.007], [-2.007, 8.5, 4.015], [2.007, 8.5, 4.015], [0.0, 9.911, 4.015], [0.0, 4.245, 4.015], [4.015, 5.667, 6.022], [-2.007, 7.089, 6.022], [0.0, 5.667, 6.022], [2.007, 7.089, 6.022], [0.011, 9.906, 8.019], [0.018, 4.252, 8.038], [-1.997, 8.497, 8.028], [2.025, 8.504, 8.031], [0.023, 11.343, 9.997], [0.047, 5.675, 10.044], [-1.976, 7.055, 10.012], [2.05, 7.089, 10.036], [-0.01, 9.871, 11.942], [-2.06, 8.452, 12.004], [0.016, 4.279, 12.056], [2.002, 8.489, 12.049], [0.486, 10.54, 14.215], [1.042, 4.851, 14.233], [-2.587, 7.55, 14.243], [1.399, 7.596, 14.259], [-0.889, 4.771, 16.049], [-0.836, 7.564, 16.07], [-0.854, 2.004, 16.086], [1.069, 9.003, 16.199], [1.215, 3.329, 16.203], [-2.937, 6.207, 16.216], [3.11, 4.768, 16.255], [1.214, 6.23, 16.254], [1.16, 1.939, 18.15], [1.156, 7.618, 18.159], [-2.84, 4.781, 18.146], [-0.852, 3.314, 18.154], [1.091, 4.778, 18.167], [-0.859, 9.031, 18.168], [-0.855, 6.238, 18.162], [3.161, 6.192, 18.177], [-0.856, 7.607, 20.146], [3.156, 4.776, 20.139], [1.16, 6.19, 20.166], [-2.865, 6.189, 20.165], [-0.854, 1.945, 20.143], [1.148, 9.03, 20.163], [1.159, 3.36, 20.164], [-0.862, 4.775, 20.187], [-0.854, 9.027, 22.167], [3.161, 6.191, 22.166], [1.154, 7.61, 22.161], [1.154, 1.943, 22.162], [-0.854, 3.36, 22.156], [-2.866, 4.776, 22.162], [1.148, 4.776, 22.161], [-0.854, 6.191, 22.157], [3.154, 4.774, 24.136], [-0.854, 1.939, 24.177], [1.161, 9.025, 24.158], [1.149, 3.362, 24.16], [-0.858, 4.774, 24.183], [-2.853, 6.189, 24.157], [1.151, 6.188, 24.158], [-0.854, 7.611, 24.18]]}}, {"contact_face": "(110)", "contact_strains_percent": [0.3, 0.1], "area_angstrom2": 68.3, "formula": "Al21As47Cr83Ga24", "electron_barrier_eV": 0.56, "hole_barrier_eV": 1.18, "interface_energy_J_per_m2": 1.71, "k_mesh": [4, 4, 1], "largest_force_eV_per_angstrom": 0.062, "relaxation_settled": true, "thickest_mixed_layer_angstrom": 0.1, "contact_atoms": 83, "contact_atoms_over_3.6_angstrom_from_the_semiconductors": 56, "structure_from_the_learned_potential": {"lattice_angstrom": [[4.015, 5.667, 0.0], [-8.029, 5.667, 0.0], [-3.217, 2.19, 44.452]], "species": ["Cr", "Cr", "Cr", "Cr", "Cr", "Cr", "Cr", "Cr", "Cr", "Cr", "Cr", "Cr", "Cr", "Cr", "Cr", "Cr", "Cr", "Cr", "Cr", "Cr", "As", "Cr", "Cr", "Cr", "As", "As", "As", "Ga", "Ga", "Ga", "Al", "As", "Al", "Al", "As", "As", "As", "As", "As", "Ga", "Ga", "Ga", "Al", "Al", "Al", "As", "As", "As", "Ga", "As", "Ga", "As", "Ga", "As", "Al", "Al", "Al", "As", "As", "As", "Ga", "As", "Ga", "As", "Ga", "As", "Al", "Al", "Al", "As", "As", "As", "Ga", "As", "Ga", "As", "Ga", "As", "Al", "Al", "Al", "As", "As", "As", "Ga", "As", "Ga", "As", "Ga", "As", "As", "As", "As", "Al", "Al", "Al", "Ga", "Ga", "Ga", "As", "As", "As", "As", "As", "Al", "As", "Al", "Al", "Ga", "Ga", "Ga", "As", "As", "As", "As", "Cr", "Cr", "Cr", "Cr", "Cr", "Cr", "Cr", "Cr", "Cr", "Cr", "Cr", "Cr", "Cr", "Cr", "Cr", "Cr", "Cr", "Cr", "Cr", "Cr", "Cr", "Cr", "Cr", "Cr", "Cr", "Cr", "Cr", "Cr", "Cr", "Cr", "Cr", "Cr", "Cr", "Cr", "Cr", "Cr", "Cr", "Cr", "Cr", "Cr", "Cr", "Cr", "Cr", "Cr", "Cr", "Cr", "Cr", "Cr", "Cr", "Cr", "Cr", "Cr", "Cr", "Cr", "Cr", "Cr", "Cr", "Cr", "Cr", "Cr"], "cartesian_positions_angstrom": [[0.093, 2.764, -18.208], [-2.602, 10.337, -18.186], [-1.283, 6.546, -18.174], [-1.947, 4.175, -18.176], [-3.279, 7.958, -18.168], [-5.306, 9.387, -18.156], [-3.947, 5.574, -18.162], [3.414, 6.053, -18.146], [1.41, 7.485, -18.134], [-5.949, 7.023, -18.135], [-0.59, 8.875, -18.114], [0.722, 5.145, -18.084], [-0.64, 4.595, -16.289], [-1.196, 2.323, -16.247], [-7.329, 6.634, -16.224], [-2.657, 6.022, -16.214], [-1.904, 8.403, -16.206], [-4.598, 7.407, -16.208], [-5.362, 5.095, -16.144], [-3.324, 3.716, -16.132], [-3.923, 9.791, -16.104], [1.463, 3.231, -16.09], [2.078, 5.656, -16.059], [-0.022, 7.018, -16.017], [-2.429, 2.016, -14.282], [-6.016, 7.126, -14.202], [-1.784, 7.085, -14.175], [0.564, 5.032, -14.171], [-3.843, 5.388, -14.123], [3.644, 5.748, -14.036], [-1.976, 8.505, -12.131], [-4.022, 9.885, -12.108], [-6.0, 8.411, -12.026], [-2.056, 2.891, -11.992], [0.045, 4.186, -11.984], [-4.031, 4.308, -11.959], [-2.004, 7.118, -10.086], [2.032, 7.062, -10.066], [-6.027, 7.052, -10.015], [-4.005, 11.272, -10.048], [0.0, 5.692, -10.02], [-4.004, 5.699, -9.955], [-1.996, 2.818, -8.031], [-2.003, 8.495, -8.031], [-6.036, 8.499, -8.02], [-0.007, 4.247, -8.039], [-4.019, 9.89, -8.034], [-4.002, 4.225, -8.016], [-4.015, 5.667, -6.022], [-2.007, 7.089, -6.022], [4.015, 5.667, -6.022], [-6.022, 7.089, -6.022], [0.0, 5.667, -6.022], [-2.007, 1.422, -6.022], [-2.007, 8.5, -4.015], [2.007, 2.833, -4.015], [-2.007, 2.833, -4.015], [-4.015, 4.245, -4.015], [-4.015, 9.911, -4.015], [0.0, 4.245, -4.015], [-4.015, 5.667, -2.007], [-2.007, 7.089, -2.007], [4.015, 5.667, -2.007], [-6.022, 7.089, -2.007], [0.0, 5.667, -2.007], [-2.007, 1.422, -2.007], [-2.007, 8.5, 0.0], [-6.022, 8.5, 0.0], [-2.007, 2.833, 0.0], [-4.015, 4.245, 0.0], [-4.015, 9.911, 0.0], [0.0, 4.245, 0.0], [-4.015, 5.667, 2.007], [-2.007, 7.089, 2.007], [4.015, 5.667, 2.007], [-6.022, 7.089, 2.007], [0.0, 5.667, 2.007], [-2.007, 1.422, 2.007], [-2.007, 8.5, 4.015], [-6.022, 8.5, 4.015], [-2.007, 2.833, 4.015], [-4.015, 4.245, 4.015], [-4.015, 9.911, 4.015], [0.0, 4.245, 4.015], [-4.015, 5.667, 6.022], [-2.007, 7.089, 6.022], [4.015, 5.667, 6.022], [-6.022, 7.089, 6.022], [0.0, 5.667, 6.022], [-2.007, 1.422, 6.022], [-0.012, 4.204, 7.992], [-4.007, 9.902, 8.026], [-4.022, 4.248, 8.051], [-2.011, 8.5, 8.028], [-2.026, 2.819, 8.023], [-6.013, 8.485, 8.054], [-0.055, 5.65, 9.943], [-3.968, 11.348, 9.996], [-4.033, 5.695, 10.04], [1.995, 6.992, 9.983], [-2.025, 7.1, 10.074], [-6.011, 7.137, 10.134], [-0.084, 4.186, 11.878], [-3.98, 4.159, 11.995], [-2.024, 2.714, 11.95], [-3.971, 9.983, 12.03], [-2.038, 8.512, 12.079], [-5.987, 8.556, 12.205], [-0.434, 5.24, 14.074], [-3.864, 11.158, 14.197], [-3.349, 4.845, 14.22], [-5.541, 6.799, 14.236], [-1.974, 1.71, 14.233], [-2.275, 7.541, 14.381], [1.759, 3.937, 14.539], [-1.801, 5.459, 16.133], [-3.873, 6.863, 16.15], [-2.464, 3.143, 16.151], [0.856, 6.406, 16.165], [-0.482, 1.654, 16.204], [-3.156, 9.223, 16.252], [-6.513, 5.88, 16.285], [0.176, 4.025, 16.326], [2.942, 4.908, 16.344], [-1.036, 7.833, 16.329], [-4.522, 4.47, 16.356], [-5.801, 8.172, 16.351], [2.208, 6.874, 18.187], [-3.159, 4.983, 18.2], [-1.142, 3.573, 18.214], [-2.461, 7.308, 18.228], [1.528, 4.495, 18.243], [-0.469, 5.911, 18.253], [-4.462, 8.702, 18.26], [-3.814, 11.097, 18.267], [-1.814, 9.68, 18.265], [0.875, 2.115, 18.266], [0.234, 8.25, 18.267], [-5.154, 6.368, 18.3], [-0.476, 1.662, 20.26], [2.872, 4.964, 20.257], [-5.828, 8.268, 20.269], [-2.478, 3.072, 20.237], [0.868, 6.371, 20.263], [0.195, 4.019, 20.264], [-4.479, 4.48, 20.272], [-1.138, 7.789, 20.265], [-1.807, 5.433, 20.254], [-6.494, 5.898, 20.272], [-3.143, 9.198, 20.267], [-3.812, 6.839, 20.268], [2.204, 6.848, 22.267], [1.535, 4.486, 22.275], [0.866, 2.122, 22.271], [0.199, 8.261, 22.277], [-0.471, 5.903, 22.276], [-1.142, 3.544, 22.277], [-1.811, 9.676, 22.277], [-2.477, 7.313, 22.281], [-3.147, 4.954, 22.265], [-3.819, 11.096, 22.279], [-4.486, 8.734, 22.271], [-5.156, 6.371, 22.276], [0.864, 6.374, 24.282], [0.195, 4.01, 24.281], [-0.477, 1.646, 24.3], [-1.143, 7.794, 24.29], [-1.812, 5.434, 24.31], [-2.483, 3.066, 24.265], [-3.148, 9.2, 24.296], [-3.817, 6.846, 24.277], [-4.486, 4.473, 24.287], [2.87, 4.954, 24.276], [-5.828, 8.262, 24.28], [-6.495, 5.892, 24.288]]}, "structure_relaxed_in_r2scan": {"lattice_angstrom": [[4.015, 5.667, 0.0], [-8.029, 5.667, 0.0], [-3.222, 2.14, 44.351]], "species": ["Cr", "Cr", "Cr", "Cr", "Cr", "Cr", "Cr", "Cr", "Cr", "Cr", "Cr", "Cr", "Cr", "Cr", "Cr", "Cr", "Cr", "Cr", "Cr", "Cr", "As", "Cr", "Cr", "Cr", "As", "As", "As", "Ga", "Ga", "Ga", "Al", "As", "Al", "Al", "As", "As", "As", "As", "As", "Ga", "Ga", "Ga", "Al", "Al", "Al", "As", "As", "As", "Ga", "As", "Ga", "As", "Ga", "As", "Al", "Al", "Al", "As", "As", "As", "Ga", "As", "Ga", "As", "Ga", "As", "Al", "Al", "Al", "As", "As", "As", "Ga", "As", "Ga", "As", "Ga", "As", "Al", "Al", "Al", "As", "As", "As", "Ga", "As", "Ga", "As", "Ga", "As", "As", "As", "As", "Al", "Al", "Al", "Ga", "Ga", "Ga", "As", "As", "As", "As", "As", "Al", "As", "Al", "Al", "Ga", "Ga", "Ga", "As", "As", "As", "As", "Cr", "Cr", "Cr", "Cr", "Cr", "Cr", "Cr", "Cr", "Cr", "Cr", "Cr", "Cr", "Cr", "Cr", "Cr", "Cr", "Cr", "Cr", "Cr", "Cr", "Cr", "Cr", "Cr", "Cr", "Cr", "Cr", "Cr", "Cr", "Cr", "Cr", "Cr", "Cr", "Cr", "Cr", "Cr", "Cr", "Cr", "Cr", "Cr", "Cr", "Cr", "Cr", "Cr", "Cr", "Cr", "Cr", "Cr", "Cr", "Cr", "Cr", "Cr", "Cr", "Cr", "Cr", "Cr", "Cr", "Cr", "Cr", "Cr", "Cr"], "cartesian_positions_angstrom": [[0.098, 2.734, -18.142], [-2.584, 10.303, -18.148], [-1.282, 6.513, -18.123], [-1.94, 4.141, -18.128], [-3.271, 7.946, -18.117], [-5.323, 9.339, -18.13], [-3.948, 5.528, -18.13], [3.413, 6.012, -18.083], [1.405, 7.453, -18.094], [-5.952, 6.986, -18.116], [-0.578, 8.855, -18.085], [0.72, 5.106, -18.057], [-0.646, 4.568, -16.227], [-1.208, 2.321, -16.202], [-7.295, 6.535, -16.197], [-2.641, 6.002, -16.193], [-1.904, 8.398, -16.147], [-4.616, 7.391, -16.207], [-5.344, 5.061, -16.134], [-3.294, 3.697, -16.087], [-3.938, 9.743, -16.093], [1.458, 3.207, -16.062], [2.092, 5.603, -16.019], [-0.028, 6.979, -15.992], [-2.458, 2.024, -14.248], [-6.022, 7.122, -14.178], [-1.734, 7.013, -14.149], [0.68, 4.942, -14.149], [-3.816, 5.311, -14.129], [3.612, 5.797, -14.032], [-1.984, 8.518, -12.178], [-4.042, 9.914, -12.117], [-6.014, 8.409, -12.038], [-2.066, 2.888, -11.979], [0.028, 4.175, -11.965], [-4.036, 4.312, -11.937], [-2.007, 7.134, -10.094], [2.023, 7.056, -10.048], [-6.029, 7.057, -10.008], [-4.007, 11.275, -10.052], [-0.012, 5.691, -10.027], [-4.003, 5.712, -9.956], [-2.001, 2.821, -8.036], [-2.002, 8.496, -8.044], [-6.039, 8.503, -8.028], [-0.011, 4.259, -8.029], [-4.018, 9.899, -8.024], [-4.002, 4.239, -8.008], [-4.015, 5.667, -6.022], [-2.007, 7.089, -6.022], [4.015, 5.667, -6.022], [-6.022, 7.089, -6.022], [0.0, 5.667, -6.022], [-2.007, 1.422, -6.022], [-2.007, 8.5, -4.015], [2.007, 2.833, -4.015], [-2.007, 2.833, -4.015], [-4.015, 4.245, -4.015], [-4.015, 9.911, -4.015], [0.0, 4.245, -4.015], [-4.015, 5.667, -2.007], [-2.007, 7.089, -2.007], [4.015, 5.667, -2.007], [-6.022, 7.089, -2.007], [0.0, 5.667, -2.007], [-2.007, 1.422, -2.007], [-2.007, 8.5, 0.0], [-6.022, 8.5, 0.0], [-2.007, 2.833, 0.0], [-4.015, 4.245, 0.0], [-4.015, 9.911, 0.0], [0.0, 4.245, 0.0], [-4.015, 5.667, 2.007], [-2.007, 7.089, 2.007], [4.015, 5.667, 2.007], [-6.022, 7.089, 2.007], [0.0, 5.667, 2.007], [-2.007, 1.422, 2.007], [-2.007, 8.5, 4.015], [-6.022, 8.5, 4.015], [-2.007, 2.833, 4.015], [-4.015, 4.245, 4.015], [-4.015, 9.911, 4.015], [0.0, 4.245, 4.015], [-4.015, 5.667, 6.022], [-2.007, 7.089, 6.022], [4.015, 5.667, 6.022], [-6.022, 7.089, 6.022], [0.0, 5.667, 6.022], [-2.007, 1.422, 6.022], [-0.004, 4.225, 7.99], [-4.001, 9.925, 8.018], [-4.022, 4.262, 8.046], [-2.013, 8.509, 8.032], [-2.021, 2.834, 8.027], [-6.006, 8.499, 8.057], [-0.057, 5.69, 9.934], [-3.961, 11.372, 9.993], [-4.019, 5.679, 10.067], [2.01, 7.02, 9.978], [-2.035, 7.117, 10.059], [-5.998, 7.144, 10.126], [-0.103, 4.29, 11.891], [-3.972, 4.137, 12.003], [-1.996, 2.723, 11.976], [-3.945, 10.022, 12.017], [-2.042, 8.502, 12.099], [-6.009, 8.681, 12.112], [-0.303, 5.364, 14.133], [-3.887, 11.067, 14.248], [-3.2, 4.712, 14.232], [-5.462, 6.524, 14.301], [-1.985, 1.604, 14.215], [-2.34, 7.489, 14.366], [1.759, 3.721, 14.484], [-1.786, 5.338, 16.168], [-3.862, 6.753, 16.184], [-2.486, 3.021, 16.169], [0.862, 6.341, 16.23], [-0.509, 1.58, 16.22], [-3.187, 9.098, 16.257], [-6.553, 5.786, 16.329], [0.175, 3.913, 16.287], [2.896, 4.779, 16.32], [-1.055, 7.733, 16.307], [-4.563, 4.375, 16.289], [-5.817, 8.077, 16.342], [2.202, 6.768, 18.193], [-3.162, 4.878, 18.19], [-1.153, 3.456, 18.215], [-2.478, 7.218, 18.229], [1.52, 4.392, 18.241], [-0.48, 5.812, 18.229], [-4.472, 8.613, 18.236], [-3.834, 11.004, 18.269], [-1.818, 9.569, 18.234], [0.857, 2.026, 18.263], [0.211, 8.185, 18.253], [-5.168, 6.258, 18.284], [-0.486, 1.564, 20.246], [2.862, 4.862, 20.23], [-5.839, 8.168, 20.242], [-2.485, 2.98, 20.214], [0.859, 6.283, 20.231], [0.185, 3.928, 20.232], [-4.484, 4.39, 20.255], [-1.143, 7.697, 20.234], [-1.816, 5.338, 20.224], [-6.497, 5.8, 20.236], [-3.151, 9.111, 20.248], [-3.819, 6.749, 20.228], [2.197, 6.76, 22.226], [1.531, 4.393, 22.238], [0.86, 2.033, 22.222], [0.193, 8.174, 22.239], [-0.472, 5.815, 22.231], [-1.147, 3.461, 22.245], [-1.815, 9.585, 22.232], [-2.476, 7.225, 22.248], [-3.149, 4.87, 22.228], [-3.826, 11.003, 22.252], [-4.487, 8.641, 22.236], [-5.161, 6.283, 22.252], [0.857, 6.287, 24.218], [0.193, 3.917, 24.226], [-0.482, 1.562, 24.242], [-1.154, 7.71, 24.236], [-1.818, 5.351, 24.26], [-2.49, 2.982, 24.221], [-3.152, 9.114, 24.257], [-3.823, 6.754, 24.238], [-4.487, 4.384, 24.256], [2.87, 4.866, 24.225], [-5.834, 8.182, 24.249], [-6.499, 5.805, 24.229]]}}], "notes_on_the_results": {"notes": ["the search could add or remove atoms at the chemical potentials given, as if from a reservoir, and the interface energy includes what that gained; had the two crystals been their only source, with pure elements left over or the alloy's proportions shifted, the same cells would give 1.80 J/m², or less if those elements reacted in turn"]}, "run_times": ["structure search with the learned potential PET-MAD, 4 runs (103 to 175 atoms): 536 to 1,019 s each on 16 vCPUs (AMD EPYC).", "r²SCAN relaxation in our DFT code, 2 runs (116 to 175 atoms): 163 to 570 s each on 16 vCPUs (AMD EPYC).", "r²SCAN single point in our DFT code (116 atoms): 718 s on 16 vCPUs (AMD EPYC).", "r²SCAN single point in our DFT code (175 atoms): 187 s on 60 vCPUs (Intel Xeon)."]}